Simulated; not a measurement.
{"formula": "ScZnGe2", "space_group": "I4/mmm", "property": "optical response and colour of a metal", "method": {"name": "r²SCAN", "program": "dft", "known_error": "In our tests on 21 metals, its reflectance near 633 nm missed the measured one by 4 percentage points in the median, but by 19 to 28 in copper, TiN and AuAl₂, and in an earlier test by 38 in VN."}, "notes": ["The spectrum is that of independent particles, without local fields or spin–orbit coupling. The free electrons' damping isn't calculated, but taken as 0.1 eV. The transitions between bands are smeared by 0.1 eV, and their lifetimes, which would smooth peaks and dips, are left out.", "A reflectance is a flat surface's at normal incidence, and the colour is that of its mirror reflection in daylight. They and ε are means over polarisations. The film is free-standing and has that mean ε, and the sunlight is AM1.5G. The sphere is far smaller than the wavelength, and a value for a range is a mean over photon energy. The dip is the lowest clear local minimum from 390 to 750 nm, and its place is only rough.", "The lowest plasmon is taken as the first energy at which ε₁ rises through zero with an ε₂ under 2, or under 5 if that zero is sharp. The strongest peak of energy loss can lie far higher. Over 8 eV ε₁ often grazes zero, so the plasmon can be many eV wide, and another zero could have counted. Its energy hasn't been tested against measurement."], "structure": {"cell": {"a": 3.898, "c": 18.15}, "sites": [["Sc", "4e", 0, 0, 0.1152], ["Zn", "4d", 0, 0.5, 0.25], ["Ge", "4c", 0, 0.5, 0], ["Ge", "4e", 0, 0, 0.3465]], "relaxed_in": "r²SCAN", "starting_structure": "a calculated one from the Alexandria database"}, "values": {"unscreened_plasma_energy_of_free_electrons_eV": 5.18, "least_unscreened_plasma_energy_over_polarisations_eV": 4.44, "polarisation_of_plasmon_and_onset": "across c", "lowest_plasmon_eV": 16.08, "interband_onset_eV": null, "reflectance_percent": {"450 nm": 58, "550 nm": 58, "633 nm": 56, "650 nm": 55}, "permittivity_at_633_nm": {"ε1": 2.7, "ε2": 25}, "dip_in_reflectance": {"wavelength_nm": 660, "reflectance_percent": 55}, "interband_ε2": {"0.5 eV": 74, "0.75 eV": 55, "1 eV": 42, "1.25 eV": 29, "1.5 eV": 26, "2 eV": 25, "3 eV": 20, "5 eV": 9.0}, "colour_CIELAB": {"L*": 80, "a*": -1, "b*": 0, "C*": 1}, "sunlight_absorbed_by_an_opaque_piece_percent": 37, "daylight_through_a_10_nm_film_percent": 17, "width_of_hyperbolic_range_eV": 0.0, "absorption_of_a_small_sphere_in_water_um2_per_um3": {"400 to 700 nm": 11, "700 to 1350 nm": 4.8}, "mean_interband_ε2_from_800_to_2500_nm": 44}, "ground_state": {"method": "r²SCAN", "program": "dft", "energy_above_hull_meV_per_atom": 49, "magnetic_order": "none"}, "notes_on_the_results": {"notes": ["The free electrons' plasma energy is 5.18 eV (5.5 across c and 4.4 along c). The plasmon is given for light polarised across c, where the crystal conducts best. That polarisation's ε₁ first rises through zero at 1.76 eV, but with an ε₂ of 22 that is too damped to count as a plasmon. The lowest zero that is sharp, or has little loss, is the plasmon at 16.08 eV.", "For light polarised across c, the ε₂ of the transitions between bands is already over 1 at 0.3 eV, the lowest energy that is looked at, so no onset is given. A clear window, in which it stays under 1 just above the plasmon, is looked for only where the plasmon lies under 5 eV.", "At 633 nm, depending on the polarisation, it reflects 55% across c and 57% along c, a contrast of 2 points.", "The absorption of a small sphere of it in water has no strong, clear peak between 0.5 and 5 eV, but rises to 55 μm² per μm³ by 5 eV. The sphere's plasmon needs ε₁ near −3.5 and a small ε₂.", "From 2.43 eV to 2.60 eV, ε₁ is negative for one polarisation and positive for another. But to count as hyperbolic it has to be larger in size than ε₂ in both, and no such range is 0.05 eV wide. Within that stretch it comes nearest at 2.52 eV, where ε is 0.57 + 22i across c and −5.0 + 25i along c."]}, "run_times": {"this_property": ["r²SCAN single point with independent-particle optics (8 atoms, 512 k-points, 104 bands, k·p interpolation between the k-points): 55 s on 4 vCPUs (AMD EPYC)."]}}